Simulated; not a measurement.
{"formula": "YRh4B4", "space_group": "P4_2/n", "property": "optical response and colour of a metal", "method": {"name": "r²SCAN", "program": "dft", "known_error": "In our tests on 21 metals, its reflectance near 633 nm missed the measured one by 4 percentage points in the median, but by 19 to 28 in copper, TiN and AuAl₂, and in an earlier test by 38 in VN."}, "notes": ["The spectrum is that of independent particles, without local fields or spin–orbit coupling. The free electrons' damping isn't calculated, but taken as 0.1 eV. The transitions between bands are smeared by 0.1 eV, and their lifetimes, which would smooth peaks and dips, are left out.", "A reflectance is a flat surface's at normal incidence, and the colour is that of its mirror reflection in daylight. They and ε are means over polarisations. The film is free-standing and has that mean ε, and the sunlight is AM1.5G. The sphere is far smaller than the wavelength, and a value for a range is a mean over photon energy.", "The lowest plasmon is taken as the first energy at which ε₁ rises through zero with an ε₂ under 2, or under 5 if that zero is sharp. The strongest peak of energy loss can lie far higher. Over 8 eV ε₁ often grazes zero, so the plasmon can be many eV wide, and another zero could have counted. Its energy hasn't been tested against measurement."], "values": {"unscreened_plasma_energy_of_free_electrons_eV": 2.37, "least_unscreened_plasma_energy_over_polarisations_eV": 1.89, "polarisation_of_plasmon_and_onset": "along c", "lowest_plasmon_eV": 20.52, "interband_onset_eV": null, "reflectance_percent": {"450 nm": 46, "550 nm": 49, "633 nm": 51, "650 nm": 50}, "permittivity_at_633_nm": {"ε1": 7.7, "ε2": 21}, "interband_ε2": {"0.5 eV": 54, "0.75 eV": 33, "1 eV": 24, "1.25 eV": 22, "1.5 eV": 22, "2 eV": 21, "3 eV": 14, "5 eV": 9.3}, "colour_CIELAB": {"L*": 76, "a*": 1, "b*": 3, "C*": 3}, "sunlight_absorbed_by_an_opaque_piece_percent": 48, "daylight_through_a_10_nm_film_percent": 23, "width_of_hyperbolic_range_eV": 0.0, "absorption_of_a_small_sphere_in_water_um2_per_um3": {"400 to 700 nm": 13, "700 to 1350 nm": 4.6}, "mean_interband_ε2_from_800_to_2500_nm": 29}, "structure": {"origin_choice": 2, "cell": {"a": 7.457, "c": 4.003}, "sites": [["Y", "2a", 0.25, 0.25, 0.25], ["Rh", "8g", 0.0938, 0.6386, 0.1387], ["B", "8g", 0.0381, 0.9116, 0.1408]], "relaxed_in": "r²SCAN", "starting_structure": "a calculated one from the Alexandria database"}, "ground_state": {"method": "r²SCAN", "program": "dft", "energy_above_hull_meV_per_atom": 6, "magnetic_order": "none"}, "notes_on_the_results": {"notes": ["The free electrons' plasma energy is 2.37 eV (1.9 across c and 3.1 along c). The plasmon is given for light polarised along c, where the crystal conducts best. That polarisation's ε₁ first rises through zero at 1.74 eV, but with an ε₂ of 16 that is too damped to count as a plasmon. The lowest zero that is sharp, or has little loss, is the plasmon at 20.52 eV.", "For light polarised along c, the ε₂ of the transitions between bands is already over 1 at 0.3 eV, the lowest energy that is looked at, so no onset is given. A clear window, in which it stays under 1 just above the plasmon, is looked for only where the plasmon lies under 5 eV.", "At 633 nm, depending on the polarisation, it reflects 52% across c and 49% along c, a contrast of 3 points.", "The absorption of a small sphere of it in water has no strong, clear peak between 0.5 and 5 eV, but rises to 50 μm² per μm³ by 5 eV. The sphere's plasmon needs ε₁ near −3.5 and a small ε₂.", "From 0.3 eV, the lowest energy that is looked at, to 1.74 eV, ε₁ is negative for one polarisation and positive for another, and that is the widest of several such stretches. But to count as hyperbolic it has to be larger in size than ε₂ in both, and no such range is 0.05 eV wide. Within that stretch it comes nearest at 0.69 eV, where ε is 11 + 31i across c and −18 + 53i along c."]}, "run_times": {"this_property": ["r²SCAN single point with independent-particle optics (18 atoms, 252 k-points, 63-point k-mesh for the optics, 213 bands, k·p interpolation between the k-points): 2.6 min on 4 vCPUs (Intel Xeon)."]}}